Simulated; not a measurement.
{"formula": "RaWO4", "space_group": "I4_1/a", "property": "spin–orbit splittings at the band edges", "method": {"name": "r²SCAN with spin–orbit coupling", "program": "dft", "known_error": "In our tests on 11 semiconductors with no atom heavier than tellurium, r²SCAN's split-off energies were typically 5% under the measured ones (in Carrier and Wei, arXiv:cond-mat/0403409), while its gaps are usually too narrow, and its spin splittings have had only one test against measurement (Sakano et al., arXiv:1205.3005)."}, "notes": ["The bands, and so the gap, were made self-consistent with spin–orbit coupling, with no atom moved.", "The crystal has an inversion, which with time reversal keeps every level twofold, so no band's spins are split.", "The remaining notes are on the crystal's structure and ground state.", "Nearly all the compounds of Ra from which the hull is built are copies of like elements' compounds, so a missing competing phase is likelier than usual.", "In a wide-gap oxide of Ti, V, Nb, Ta, Mo or W, the gap in r²SCAN is typically 0 to 15% below the measured edge of absorption, by our tests."], "structure": {"origin_choice": 2, "cell": {"a": 5.739, "c": 13.101}, "sites": [["Ra", "4a", 0, 0.25, 0.125], ["W", "4b", 0, 0.25, 0.625], ["O", "16f", 0.1154, 0.0202, 0.7014]], "relaxed_in": "r²SCAN", "starting_structure": "a guess, made by putting other elements into another crystal's structure, with its cell estimated from like compounds, by learned potentials and a fit to DFT's volumes"}, "values": {"r²SCAN_gap_without_the_coupling_eV": 5.35, "r²SCAN_gap_with_the_coupling_eV": 5.29, "valence_top_at": "Γ", "conduction_bottom_at": "Γ", "valence_spin_splitting_meV": 0, "valence_spin_splitting_coefficient_α_eV_Å": 0, "conduction_spin_splitting_meV": 0, "conduction_spin_splitting_coefficient_α_eV_Å": 0}, "ground_state": {"method": "r²SCAN", "program": "dft", "energy_above_hull_meV_per_atom": 0, "magnetic_order": "none"}, "notes_on_the_results": {"notes": ["Without the coupling, neither edge is a threefold level that lies clear of the other bands, so no split-off energy is given."]}, "run_times": {"this_property": ["r²SCAN+SOC single point with band energies (12 atoms, 4×4×4 k-mesh, with a search for the band edges over many further k-points): 2.5 min on 16 vCPUs (Intel Xeon)."]}}